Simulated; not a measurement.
{"formula": "C9H23N3Si", "space_group": "P-1", "property": "electric field gradients and quadrupole couplings", "method": {"name": "r²SCAN+rVV10", "program": "dft", "known_error": "In our tests on 74 crystals, 83 quadrupole couplings of various elements lay typically 10% from the measured ones, and within 25% four times in five, though small ones can be far off."}, "notes": ["The gradients are for atoms at rest. Vzz is the tensor's principal value of largest size. A coupling is the size of eQVzz/h, for the isotope's tabulated quadrupole moment Q (Stone, IAEA, INDC(NDS)-0833, 2021). A site's number counts its element's sites in the structure's order.", "Our tests had no ²H, and no ¹⁴N in a molecule. Where water or a CH₃, NH₃ or NH₄ group turns, a measured coupling is an average, and can be far smaller.", "The remaining notes are on the crystal's structure and ground state.", "In a crystal of molecules, the gap in r²SCAN+rVV10 was typically 35 to 45% narrower than by G₀W₀ in our tests."], "values": {"sites": {"N1": {"Vzz_1e21_V_per_m2": -10.8, "asymmetry": 0.09, "Vzz_axis": "at 71° to its shortest bond (to C)", "isotope": "14N", "quadrupole_coupling_size_MHz": 5.34, "highest_NQR_line_MHz": 4.12}, "N2": {"Vzz_1e21_V_per_m2": -10.9, "asymmetry": 0.03, "Vzz_axis": "at 72° to its shortest bond (to C)", "isotope": "14N", "quadrupole_coupling_size_MHz": 5.39, "highest_NQR_line_MHz": 4.08}, "N3": {"Vzz_1e21_V_per_m2": -11.5, "asymmetry": 0.03, "Vzz_axis": "at 72° to its shortest bond (to C)", "isotope": "14N", "quadrupole_coupling_size_MHz": 5.67, "highest_NQR_line_MHz": 4.29}, "H1": {"Vzz_1e21_V_per_m2": 2.71, "asymmetry": 0.05, "isotope": "2H", "quadrupole_coupling_size_MHz": 0.187, "highest_NQR_line_MHz": 0.143}, "H2": {"Vzz_1e21_V_per_m2": 2.29, "asymmetry": 0.05, "isotope": "2H", "quadrupole_coupling_size_MHz": 0.158, "highest_NQR_line_MHz": 0.121}, "H3": {"Vzz_1e21_V_per_m2": 2.76, "asymmetry": 0.06, "isotope": "2H", "quadrupole_coupling_size_MHz": 0.19, "highest_NQR_line_MHz": 0.146}, "H4": {"Vzz_1e21_V_per_m2": 2.61, "asymmetry": 0.05, "isotope": "2H", "quadrupole_coupling_size_MHz": 0.181, "highest_NQR_line_MHz": 0.138}, "H5": {"Vzz_1e21_V_per_m2": 2.55, "asymmetry": 0.06, "isotope": "2H", "quadrupole_coupling_size_MHz": 0.176, "highest_NQR_line_MHz": 0.135}, "H6": {"Vzz_1e21_V_per_m2": 2.57, "asymmetry": 0.06, "isotope": "2H", "quadrupole_coupling_size_MHz": 0.178, "highest_NQR_line_MHz": 0.136}, "H7": {"Vzz_1e21_V_per_m2": 2.85, "asymmetry": 0.02, "isotope": "2H", "quadrupole_coupling_size_MHz": 0.197, "highest_NQR_line_MHz": 0.149}, "H8": {"Vzz_1e21_V_per_m2": 2.73, "asymmetry": 0.05, "isotope": "2H", "quadrupole_coupling_size_MHz": 0.189, "highest_NQR_line_MHz": 0.144}, "H9": {"Vzz_1e21_V_per_m2": 2.8, "asymmetry": 0.06, "isotope": "2H", "quadrupole_coupling_size_MHz": 0.194, "highest_NQR_line_MHz": 0.148}, "H10": {"Vzz_1e21_V_per_m2": 2.9, "asymmetry": 0.03, "isotope": "2H", "quadrupole_coupling_size_MHz": 0.201, "highest_NQR_line_MHz": 0.152}, "H11": {"Vzz_1e21_V_per_m2": 2.47, "asymmetry": 0.04, "isotope": "2H", "quadrupole_coupling_size_MHz": 0.171, "highest_NQR_line_MHz": 0.13}, "H12": {"Vzz_1e21_V_per_m2": 2.87, "asymmetry": 0.02, "isotope": "2H", "quadrupole_coupling_size_MHz": 0.198, "highest_NQR_line_MHz": 0.15}, "H13": {"Vzz_1e21_V_per_m2": 2.61, "asymmetry": 0.04, "isotope": "2H", "quadrupole_coupling_size_MHz": 0.18, "highest_NQR_line_MHz": 0.137}, "H14": {"Vzz_1e21_V_per_m2": 2.42, "asymmetry": 0.06, "isotope": "2H", "quadrupole_coupling_size_MHz": 0.167, "highest_NQR_line_MHz": 0.128}, "H15": {"Vzz_1e21_V_per_m2": 2.86, "asymmetry": 0.03, "isotope": "2H", "quadrupole_coupling_size_MHz": 0.198, "highest_NQR_line_MHz": 0.149}, "H16": {"Vzz_1e21_V_per_m2": 2.71, "asymmetry": 0.05, "isotope": "2H", "quadrupole_coupling_size_MHz": 0.187, "highest_NQR_line_MHz": 0.143}, "H17": {"Vzz_1e21_V_per_m2": 2.84, "asymmetry": 0.02, "isotope": "2H", "quadrupole_coupling_size_MHz": 0.196, "highest_NQR_line_MHz": 0.148}, "H18": {"Vzz_1e21_V_per_m2": 2.88, "asymmetry": 0.02, "isotope": "2H", "quadrupole_coupling_size_MHz": 0.199, "highest_NQR_line_MHz": 0.151}, "H19": {"Vzz_1e21_V_per_m2": 2.89, "asymmetry": 0.02, "isotope": "2H", "quadrupole_coupling_size_MHz": 0.199, "highest_NQR_line_MHz": 0.151}, "H20": {"Vzz_1e21_V_per_m2": 2.81, "asymmetry": 0.07, "isotope": "2H", "quadrupole_coupling_size_MHz": 0.194, "highest_NQR_line_MHz": 0.149}, "H21": {"Vzz_1e21_V_per_m2": 2.9, "asymmetry": 0.02, "isotope": "2H", "quadrupole_coupling_size_MHz": 0.201, "highest_NQR_line_MHz": 0.152}, "H22": {"Vzz_1e21_V_per_m2": 2.83, "asymmetry": 0.03, "isotope": "2H", "quadrupole_coupling_size_MHz": 0.196, "highest_NQR_line_MHz": 0.148}, "H23": {"Vzz_1e21_V_per_m2": 2.78, "asymmetry": 0.06, "isotope": "2H", "quadrupole_coupling_size_MHz": 0.192, "highest_NQR_line_MHz": 0.147}, "Si": {"Vzz_1e21_V_per_m2": 0.85, "asymmetry": 0.32}, "C1": {"Vzz_1e21_V_per_m2": -2.2, "asymmetry": 0.36}, "C2": {"Vzz_1e21_V_per_m2": 2.12, "asymmetry": 0.22}, "C3": {"Vzz_1e21_V_per_m2": 2.08, "asymmetry": 0.3}, "C4": {"Vzz_1e21_V_per_m2": -1.02, "asymmetry": 0.17}, "C5": {"Vzz_1e21_V_per_m2": -2.22, "asymmetry": 0.63}, "C6": {"Vzz_1e21_V_per_m2": -2.94, "asymmetry": 0.57}, "C7": {"Vzz_1e21_V_per_m2": -1.07, "asymmetry": 0.23}, "C8": {"Vzz_1e21_V_per_m2": 2.37, "asymmetry": 0.09}, "C9": {"Vzz_1e21_V_per_m2": -1.09, "asymmetry": 0.3}}}, "structure": {"cell": {"a": 7.64, "b": 8.607, "c": 9.741, "alpha": 98.08, "beta": 111.11, "gamma": 93.84}, "sites": [["N", "2i", 0.0852, 0.4745, 0.2283], ["N", "2i", 0.1677, 0.7035, 0.1381], ["N", "2i", 0.3997, 0.6133, 0.3445], ["H", "2i", 0.0374, 0.203, 0.0232], ["H", "2i", 0.0304, 0.3101, 0.7565], ["H", "2i", 0.0169, 0.7248, 0.71], ["H", "2i", 0.1001, 0.4262, 0.9408], ["H", "2i", 0.0582, 0.9242, 0.1552], ["H", "2i", 0.1086, 0.5497, 0.6617], ["H", "2i", 0.119, 0.0682, 0.5895], ["H", "2i", 0.1878, 0.6456, 0.8521], ["H", "2i", 0.1925, 0.9014, 0.0395], ["H", "2i", 0.2046, 0.2561, 0.5706], ["H", "2i", 0.2064, 0.6049, 0.4488], ["H", "2i", 0.2413, 0.0838, 0.4682], ["H", "2i", 0.2978, 0.4228, 0.4168], ["H", "2i", 0.2891, 0.8233, 0.3614], ["H", "2i", 0.3028, 0.1074, 0.915], ["H", "2i", 0.3803, 0.463, 0.1436], ["H", "2i", 0.3712, 0.834, 0.7109], ["H", "2i", 0.3811, 0.1244, 0.2024], ["H", "2i", 0.4132, 0.3011, 0.939], ["H", "2i", 0.3943, 0.4287, 0.7478], ["H", "2i", 0.4509, 0.8468, -0.0113], ["H", "2i", 0.4931, 0.137, 0.3975], ["H", "2i", 0.4773, 0.5906, 0.6856], ["Si", "2i", 0.4597, 0.1183, 0.7345], ["C", "2i", 0.0192, 0.6126, 0.1656], ["C", "2i", 0.0648, 0.6155, 0.7474], ["C", "2i", 0.0918, 0.8386, 0.075], ["C", "2i", 0.2367, 0.1351, 0.5759], ["C", "2i", 0.2476, 0.5262, 0.3682], ["C", "2i", 0.3346, 0.7513, 0.2789], ["C", "2i", 0.4297, 0.1762, 0.9167], ["C", "2i", 0.4803, 0.5091, 0.2578], ["C", "2i", 0.4955, 0.9044, 0.71]], "relaxed_in": "r²SCAN+rVV10", "starting_structure": "a measured one from the Crystallography Open Database"}, "ground_state": {"method": "r²SCAN+rVV10", "program": "dft", "energy_above_hull_meV_per_atom": 179, "magnetic_order": "none"}, "notes_on_the_results": {"notes": ["By Löwdin's projections, N1's p orbital along the axis of Vzz holds 1.67 electrons, and the two across it 1.13 each on average; N2's p orbital along the axis of Vzz holds 1.67 electrons, and the two across it 1.13 each on average; N3's p orbital along the axis of Vzz holds 1.70 electrons, and the two across it 1.12 each on average. These counts move charge from anions to cations, so they compare only between sites with like neighbours, and to about 0.03 electron. In our tests such counts followed large changes of a gradient, but not always those of about 10%.", "The remaining notes are on the crystal's structure and ground state.", "Its volume ends 8% smaller than in the measured structure from which it began. The calculation leaves out thermal and zero-point expansion."]}, "run_times": {"this_property": ["r²SCAN+rVV10 single point with electric field gradients (72 atoms, 72 k-points): 17 s on 16 vCPUs (AMD EPYC).", "r²SCAN+rVV10 single point (72 atoms, 72 k-points): 27 s on 16 vCPUs (AMD EPYC).", "Together these used 12 vCPU-minutes."]}}